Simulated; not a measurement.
{"material": "amorphous Ta₆₀Zr₃₂Si₈ oxide", "family": "amorphous high-κ oxides", "design": {"base": "Ta", "second": "Si", "second_percent": 8, "third": "Zr", "third_percent": 32, "fourth": null, "fourth_percent": 0, "nitrogen": 0}, "nominal_atomic_percent": {"O": 69.7, "Si": 2.42, "Ta": 18.18, "Zr": 9.7}, "method": "One cell of this glass, which learned potentials quenched from the melt and DFT then relaxed. One cell's values scatter about the glass's. Springs kept the hot anions from pairing. So fast a quench leaves more disorder than a real glass has, and the composition may really crystallise or unmix. VASP then calculated the cells in r²SCAN+rVV10 at one k-point, without spin. A cell counts as relaxed if no force is over 0.15 eV/Å. A learned potential proposes how the ions follow a strain or a field, and directions in which it slides are pinned. That can leave one cell's modulus a fifth too high. The moduli are Voigt's averages, an upper bound. Neighbours are counted within 1.32 times the cation's usual distance to its three nearest anions, and their means are over the cations. The mean bond length averages each kind of bond's median. The formation energy is from the elements' crystals and molecules, whose runs had their own cutoff and k-meshes, with no correction. The electrons' responses are plain r²SCAN's. The spectrum is of independent electrons on a finer mesh, with the empty bands raised by HSE06's shift. Tauc's line is fitted where α is 30,000 to 200,000 per cm, and no gap is given where it ends well below the cells' lowest transitions. The index is at 633 nm, from ε∞ in a finite field, with that spectrum's dispersion.", "check_against_measurements": {"summary": "Against measurements on dense films and bulk glasses of oxides and oxynitrides, this method's mean error, and its root-mean-square error in a change, were: density 1% low and 5% (45 cases); Young's modulus 18% low and 21% (29 cases); index 1% high and 3% (34 cases); dielectric constant κ 3% low and 37% (76 cases); Tauc gap 13% low and 23% (31 cases, and 1 with no value). Over amorphous materials of all sorts, they were 1% high and 2% for 50 bond lengths, and 1% high and 13% for 53 coordination numbers. No formation energy or thermal conductivity was compared.", "properties": {"density": {"bar": "met", "least_change_taken_as_resolved": "12%"}, "Young's modulus": {"bar": "missed, with an error in a change of 21% (23% among films), against a bar of 11% and 64% for predicting no change", "least_change_taken_as_resolved": "26%"}, "refractive index": {"bar": "missed, with an error in a change of 4.1% among films, against a bar of 3.5% and 19% for predicting no change", "least_change_taken_as_resolved": "7%"}, "dielectric constant κ": {"bar": "missed, with an error in a change of 37% (45% among films), against a bar of 15% and 90% for predicting no change", "least_change_taken_as_resolved": "57%"}, "Tauc gap": {"bar": "missed, with an error in a change of 23%, against a bar of 9% and 39% for predicting no change", "least_change_taken_as_resolved": "26%"}, "mean bond length": {"bar": "missed, with an error in a change of 2.7% among films, against a bar of 2% and 22% for predicting no change", "least_change_taken_as_resolved": "4%"}, "mean coordination number": {"bar": "missed, with an error in a change of 13% (15% among films), against a bar of 10% and 69% for predicting no change", "least_change_taken_as_resolved": "17%"}}}, "known_limit": "In the comparison with measurements, five of nine films with much La or Zr had a calculated κ of 1.6 to 1.8 times the measured one, though two of LaLuO₃ had a third too little. So a rise in κ that comes from adding either may not be real.", "atoms_in_the_cell": {"O": 69, "Si": 2, "Ta": 18, "Zr": 10}, "density_g_per_cm3": 6.732, "youngs_modulus_gpa": 100.576, "mean_coordination": 5.867, "mean_bond_length_angstrom": 2.011, "formation_energy_ev_per_atom": -3.201, "static_dielectric_constant": 19.102, "refractive_index": 2.105, "tauc_gap_ev": 4.819, "bulk_modulus_gpa": 81.126, "shear_modulus_gpa": 38.881, "electronic_dielectric_constant": 4.26, "hse06_gap_between_levels_at_gamma_ev": 4.409, "failures": [], "structure_from_the_learned_potential": {"cubic_cell_side_angstrom": 11.03, "positions_angstrom": {"O": [[1.35, 6.963, 2.826], [2.153, 0.27, 3.541], [1.884, 2.078, 1.693], [4.747, 8.579, 4.65], [0.996, 7.278, 7.703], [7.761, 9.093, 1.099], [5.199, 3.567, 6.602], [8.92, 0.141, 10.753], [1.671, 9.765, 7.559], [7.287, 5.172, 9.112], [5.951, 5.292, 0.259], [4.222, 0.624, 1.623], [3.131, 3.508, 4.143], [10.685, 2.044, 3.197], [1.858, 8.898, 4.538], [7.716, 7.848, 3.545], [6.373, 2.596, 4.208], [7.785, 2.739, 7.913], [10.832, 7.402, 5.214], [9.115, 8.388, 9.937], [6.182, 7.509, 9.767], [8.539, 3.179, 2.4], [10.285, 7.436, 1.153], [3.913, 10.554, 8.947], [2.843, 4.405, 7.122], [0.5, 9.007, 10.0], [5.804, 2.803, 1.551], [4.497, 1.014, 4.17], [0.374, 3.996, 4.742], [9.168, 5.406, 4.603], [10.696, 10.331, 5.573], [7.209, 7.387, 6.096], [3.535, 10.482, 5.825], [3.526, 1.667, 7.457], [0.943, 2.052, 9.054], [4.685, 5.333, 9.002], [7.871, 2.565, 10.993], [0.857, 9.406, 1.954], [10.851, 6.03, 9.91], [2.133, 5.925, 5.051], [6.269, 10.878, 10.487], [9.724, 0.896, 7.457], [5.565, 1.927, 9.251], [7.567, 0.713, 2.397], [9.273, 6.36, 7.769], [8.694, 5.125, 0.552], [5.803, 10.251, 3.118], [7.442, 4.704, 6.221], [3.34, 2.381, 10.358], [7.006, 5.215, 2.868], [3.957, 6.771, 6.888], [7.821, 10.315, 8.287], [5.441, 9.314, 7.278], [1.15, 1.825, 5.996], [9.966, 8.847, 7.336], [3.204, 9.168, 2.426], [1.288, 4.966, 0.772], [8.032, 10.167, 5.079], [10.516, 3.068, 0.323], [10.548, 5.033, 2.685], [3.046, 7.812, 9.5], [8.731, 2.624, 5.315], [9.518, 10.134, 2.584], [2.594, 10.577, 10.94], [5.496, 5.984, 4.876], [0.143, 0.368, 0.846], [6.201, 0.951, 6.595], [2.309, 4.473, 9.459], [10.241, 3.842, 7.616]], "Si": [[1.782, 8.495, 2.925], [5.982, 5.899, 9.789]], "Ta": [[7.766, 9.724, 3.011], [10.522, 5.628, 0.842], [5.79, 1.367, 2.771], [7.435, 6.23, 4.479], [8.454, 4.638, 7.759], [0.488, 5.941, 4.249], [8.944, 10.322, 6.707], [3.975, 10.216, 3.938], [4.542, 0.142, 7.187], [9.644, 3.477, 3.926], [0.677, 8.91, 6.093], [1.883, 0.17, 1.614], [2.235, 9.426, 9.341], [7.166, 4.231, 1.267], [0.082, 2.181, 7.471], [5.371, 7.811, 6.2], [10.394, 7.439, 8.821], [6.776, 2.689, 6.028]], "Zr": [[2.642, 6.087, 8.356], [1.631, 2.273, 4.061], [10.068, 9.432, 0.695], [4.427, 0.736, 10.625], [1.46, 3.22, 10.917], [7.257, 9.148, 10.133], [9.442, 1.623, 1.17], [7.526, 1.308, 9.506], [3.937, 3.301, 8.571], [3.846, 4.833, 5.424]]}}, "structure_relaxed_by_dft": {"cubic_cell_side_angstrom": 10.955, "positions_angstrom": {"O": [[1.366, 6.892, 2.825], [2.092, 0.236, 3.566], [1.915, 2.068, 1.763], [4.724, 8.513, 4.653], [0.987, 7.318, 7.605], [7.719, 9.015, 1.103], [5.144, 3.556, 6.54], [8.903, 0.125, 10.65], [1.626, 9.787, 7.512], [7.182, 5.193, 9.009], [5.89, 5.271, 0.281], [4.124, 0.592, 1.615], [3.131, 3.574, 4.069], [10.621, 1.992, 3.186], [1.897, 8.858, 4.546], [7.716, 7.821, 3.509], [6.303, 2.636, 4.126], [7.683, 2.75, 7.859], [10.719, 7.445, 5.136], [9.005, 8.288, 9.874], [6.031, 7.472, 9.695], [8.491, 3.141, 2.365], [10.238, 7.352, 1.123], [3.88, 10.417, 8.897], [2.782, 4.35, 7.045], [0.449, 8.943, 9.933], [5.724, 2.79, 1.473], [4.366, 1.086, 4.134], [0.404, 3.954, 4.694], [9.197, 5.387, 4.615], [10.572, 10.34, 5.558], [7.225, 7.37, 6.08], [3.584, 10.43, 5.868], [3.426, 1.618, 7.346], [0.963, 1.934, 9.042], [4.581, 5.25, 8.968], [7.81, 2.539, 10.885], [0.828, 9.336, 1.991], [10.891, 5.99, 9.799], [2.058, 5.926, 5.108], [6.269, 10.82, 10.514], [9.585, 0.909, 7.516], [5.497, 1.635, 8.93], [7.466, 0.738, 2.313], [9.234, 6.318, 7.697], [8.643, 5.088, 0.463], [5.756, 10.243, 3.169], [7.407, 4.689, 6.142], [3.411, 2.351, 10.291], [7.027, 5.175, 2.852], [3.943, 6.698, 6.876], [7.721, 10.231, 8.257], [5.436, 9.264, 7.263], [1.118, 1.797, 5.952], [9.864, 8.821, 7.302], [3.191, 9.12, 2.431], [1.354, 4.919, 0.776], [7.967, 10.111, 4.988], [10.47, 3.081, 0.365], [10.477, 4.978, 2.649], [2.99, 7.704, 9.464], [8.668, 2.572, 5.276], [9.443, 10.233, 2.505], [2.587, 10.419, 10.883], [5.498, 5.988, 4.839], [0.199, 0.383, 0.803], [6.256, 0.917, 6.422], [2.226, 4.351, 9.353], [10.181, 3.788, 7.616]], "Si": [[1.785, 8.426, 2.935], [5.871, 5.859, 9.731]], "Ta": [[7.703, 9.718, 2.98], [10.494, 5.535, 0.794], [5.691, 1.396, 2.737], [7.44, 6.22, 4.452], [8.394, 4.614, 7.712], [0.434, 5.92, 4.238], [8.838, 10.282, 6.648], [3.91, 10.171, 4.0], [4.63, 0.201, 7.226], [9.603, 3.434, 3.888], [0.654, 8.903, 6.065], [1.907, 0.136, 1.637], [2.203, 9.332, 9.272], [7.141, 4.191, 1.229], [0.096, 2.127, 7.462], [5.365, 7.749, 6.196], [10.322, 7.416, 8.764], [6.74, 2.7, 5.944]], "Zr": [[2.553, 6.009, 8.308], [1.676, 2.276, 4.027], [10.002, 9.348, 0.685], [4.4, 0.653, 10.538], [1.499, 3.145, 10.883], [7.165, 9.061, 10.075], [9.391, 1.561, 1.193], [7.544, 1.251, 9.4], [3.876, 3.235, 8.438], [3.82, 4.867, 5.376]]}}, "run_times": ["melt and quench on the learned potential PET-MAD-S 1.6 (with VASP's single points, to correct its pressure), 6 runs (99 atoms): 6,090 to 7,406 s each on 4 vCPUs (AMD EPYC).", "r²SCAN+rVV10 relaxation in VASP, 6 runs (99 atoms): 363 to 1,624 s each on 16 vCPUs (AMD EPYC).", "r²SCAN response to a field in VASP, 4 runs (99 atoms): 1,329 to 2,984 s each on 16 vCPUs (AMD EPYC, Intel Xeon).", "r²SCAN response to a field in VASP (again, by damped steps, as the Born charges had missed their sum rule), 2 runs (99 atoms): 1,761 to 4,251 s each on 16 vCPUs (AMD EPYC, Intel Xeon).", "r²SCAN+rVV10 force constants in VASP, 4 runs (99 atoms): 473 to 866 s each on 16 vCPUs (AMD EPYC, Intel Xeon).", "r²SCAN+rVV10 elastic constants in VASP, 6 runs (99 atoms): 837 to 1,381 s each on 16 vCPUs (AMD EPYC, Intel Xeon).", "HSE06 levels in VASP, 4 runs (99 atoms): 217 to 386 s each on 16 vCPUs (AMD EPYC).", "r²SCAN optical spectrum in VASP, 4 runs (99 atoms): 629 to 1,034 s each on 16 vCPUs (AMD EPYC, Intel Xeon)."]}